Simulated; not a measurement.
{"formula": "NbVIrPt", "space_group": "Pmmm", "property": "magnetocrystalline anisotropy and orbital moments", "method": {"name": "r²SCAN with spin–orbit coupling, in the projected form, by second variation, summed by tetrahedra", "program": "dft", "known_error": "On 20 ferromagnetic metals in our tests, given their measured structures and orders, it had the measured easy direction for 16 and the anisotropy constant within a factor of two for 10, but another order can reverse its sign. r²SCAN has no unique form for spins that can tilt. On 60 random magnets with small cells, in the DFT code but with smearing, older PAW data and coarser k-meshes, the spin–orbit part in its multicollinear form, which we trust less, differed from the projected form's by a median of 21%, and had the other sign for 6. In the projected form, second variation came within 10% of self-consistent runs for 56 of the 58 of those that had both."}, "notes": ["In the calculated order, spins are opposed in all of the V–V pairs at 3.89 Å and in none at 3.97 Å. The real crystal's pattern can be another.", "With so heavy an element, second variation can be a third off a self-consistent result.", "The anisotropy is for 0 K, and includes the dipolar energy. We haven't tested the orbital moments against measurements."], "caution": "The crystal's structure or ground state is in some doubt; see the notes after the results.", "values": {"anisotropy_constant_MJ_per_m3": 1.17, "anisotropy_energy_meV_per_magnetic_atom": 0.44, "easy_axis": "c", "hard_axis": "a", "direction_is_clear_of_the_k_point_error": true, "orbital_moments_μB": {"spins along c": {"V": 0.008}, "spins along b": {"V": 0.002}}}, "structure": {"cell": {"a": 3.896, "b": 3.889, "c": 3.975}, "sites": [["Nb", "1a", 0, 0, 0], ["V", "1d", 0.5, 0, 0.5], ["Ir", "1f", 0.5, 0.5, 0], ["Pt", "1g", 0, 0.5, 0.5]], "relaxed_in": "r²SCAN", "starting_structure": "a calculated one from the Alexandria database"}, "ground_state": {"method": "r²SCAN", "program": "dft", "energy_above_hull_meV_per_atom": 35, "magnetic_order": "antiferromagnetic"}, "notes_on_the_results": {"notes": ["Spin–orbit coupling is added to the collinear state by second variation. In r²SCAN the spin moments within atomic spheres are V ±1.30 μB.", "The easiest direction is c. Spins along b cost 0.44 meV per magnetic atom more, and along a, the hardest, 1.16. The barrier between the first two is K = 1.17 MJ/m³, to within about 0.05 from the k-points and how they are summed.", "In meV per magnetic atom, the energy along b less that along c is made of +0.398 from spin–orbit coupling in second variation with smearing, +0.033 from removing the smearing and +0.008 from the dipolar fields between the atoms (without a sample's shape). Half the change in each element's spin–orbit energy is Nb −0.026, V +0.009, Ir +0.193, Pt +0.187. That splits what two elements cause together equally between them, and would add up to the first part if second order were exact.", "Orbital moments are means over a site's atoms, projected on orthogonalised (Löwdin) atomic orbitals, in second variation, and positive where parallel to the atom's spin.", "The dipolar part is summed over the spin density of the run without spin–orbit coupling. It leaves out each atom's field on itself, taking an atom to be all the points that lie nearest to it.", "In its projected form, r²SCAN sees the spin density only along the direction that is being tested, so a tilt of the spins away from that direction has no exchange field.", "The finest k-mesh has 3,456 points. The directions' energies are summed on it by tetrahedra, which have no smearing but converge more slowly with the k-mesh. The density, the spin and orbital moments and the elements' shares have a Gaussian smearing of 0.1 eV. The PAW data and the cutoff, of 627 eV, are the defaults of the DFT code.", "The remaining notes are on the crystal's structure and ground state.", "Only some starts reach its moments, and DFT often gives such a metal moments that the real one lacks, so this one's may not be real."]}, "run_times": {"this_property": ["r²SCAN single point (8 atoms, 432 k-points, spin-polarised): 35 s on 4 vCPUs (Intel Xeon).", "NumPy and SciPy, dipolar sum over the spin density: 4 s on 4 vCPUs (Intel Xeon).", "r²SCAN single point with force-theorem magnetic anisotropy, continued from the converged state (8 atoms, 432 k-points, 3,456-point k-mesh for the non-self-consistent bands, spin-polarised): 5.8 min on 4 vCPUs (Intel Xeon).", "Together these used 26 vCPU-minutes."]}}